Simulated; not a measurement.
{"material": "amorphous Ga₀.₉Ti₀.₁O₁.₅₅ on GaN", "family": "amorphous insulators on GaN and silicon carbide", "design": {"channel": "GaN", "host": "Ga", "guest": "Ti", "share": 0.1, "nitrogen": 0}, "what": "one periodic stack of amorphous Ga₀.₉Ti₀.₁O₁.₅₅ and GaN(0001), with two interfaces", "formula": "Ga164Ti5H18N120O85", "method": "Quenched from the melt with the learned potential PET-MAD, and partly relaxed in r²SCAN with the channel's inner planes held. The barriers use this stack's line-up, HSE06 edges for the channel, and dielectric-dependent PBE0 edges for the vibrating glass. The channel is two mirrored halves, whose backs are capped with hydrogen and face each other across a gap.", "check_against_measurements": {"summary": "Barriers for holes were compared with 18 photoemission values from three groups, mostly of simple oxides on GaN. A change of insulator within one group's values was 0.63 eV off, against 1.03 eV for predicting no change, but among the metal oxides alone it was hardly better than predicting no change. Barriers for electrons failed the same check (1.6 eV off, no better than no change), and oxynitrides, the interface's own dipole and the other properties are unchecked.", "properties": {"barrier for holes": {"bar": "missed, with an error in a change of 0.63 eV, where 0.5 was allowed and predicting no change gives 1.03", "least_change_taken_as_resolved": "0.65 eV"}}, "failed": {"barrier for electrons": "an error in a change of 1.63 eV, against a bar of 0.50 and 1.60 for predicting no change"}}, "known_limit": "Against 12 measured cases on GaN and SiC, ten of this method's conduction edges were within about 0.8 eV, as often high as low. MgO's was about 3 eV too low, and that of an oxide of Al and Ti 1.5 eV too high. So a change in the barrier for electrons between insulators was no better than predicting none.", "caveats": ["By our own rule, a cell is partly crystallised if its cations' strongest Bragg peak is over half a perfect crystal's. Glassy ones have 0.15 to 0.4 of it, and some lie between.", "The hybrid's gaps of these glasses can miss those of real films by about 2 eV either way. Silica's is 9.9 eV against a measured 8.9 (Afanas'ev and Stesmans, 2000), and MgO's barriers on GaN are 2.3 eV for holes and 0.1 for electrons, against a measured 1.2 and 2.8 (Supardan and colleagues, 2019)."], "against_photoemission": "This very pair wasn't compared. In the check's Ga₂O₃ on GaN, the insulator's conduction edge over the channel's valence edge is 0.38 eV below one group's measured value, and the barrier for holes is within 0.1 eV of one group's measured value. This design may miss by another amount.", "quench_ps": 13.8, "partly_crystallised": false, "strongest_bragg_peak_of_the_cations": 0.188, "barriers_ev": {"electrons": 0.727, "holes": 0.957}, "r2scan_gap_at_one_k_point_ev": 1.931, "largest_force_left_ev_angstrom": 0.093, "structure_from_learned_potential": {"lattice_angstrom": [[9.567, 5.524, 0.0], [-9.567, 5.524, 0.0], [0.0, 0.0, 46.315]], "sites_fractional": [["Ga", 0.0019, 0.4993, 0.607], ["Ga", 0.1583, 0.8329, 0.6051], ["Ga", 0.9961, 0.0004, 0.6054], ["Ga", 0.1727, 0.3386, 0.6072], ["Ga", 0.3316, 0.6683, 0.6048], ["Ga", 0.3354, 0.1681, 0.6053], ["Ga", 0.5053, 0.5039, 0.6039], ["Ga", 0.6652, 0.8328, 0.6033], ["Ga", 0.4927, 0.9938, 0.6063], ["Ga", 0.6679, 0.3305, 0.6062], ["Ga", 0.83, 0.6672, 0.606], ["Ga", 0.8322, 0.1626, 0.6051], ["N", 0.1616, 0.6662, 0.5918], ["N", 0.3288, 0.9991, 0.592], ["N", 0.1679, 0.1696, 0.5932], ["N", 0.336, 0.5033, 0.5915], ["N", 0.4963, 0.8331, 0.5913], ["N", 0.5036, 0.3337, 0.5915], ["N", 0.6675, 0.6676, 0.5901], ["N", 0.8322, 0.0009, 0.5904], ["N", 0.6629, 0.1609, 0.5924], ["N", 0.8345, 0.4987, 0.5935], ["N", 0.9952, 0.8336, 0.5911], ["N", 0.002, 0.3328, 0.5931], ["Ga", 0.1655, 0.6665, 0.5497], ["Ga", 0.3328, 0.9998, 0.5498], ["Ga", 0.1667, 0.1672, 0.5503], ["Ga", 0.3336, 0.5004, 0.5496], ["Ga", 0.4993, 0.8336, 0.5494], ["Ga", 0.5009, 0.3333, 0.5496], ["Ga", 0.6671, 0.6667, 0.5489], ["Ga", 0.8335, 0.0003, 0.5491], ["Ga", 0.6659, 0.1655, 0.55], ["Ga", 0.8337, 0.5, 0.5505], ["Ga", 0.9992, 0.8333, 0.5496], ["Ga", 0.0007, 0.3334, 0.5503], ["N", 0.0, 0.5, 0.5359], ["N", 0.1667, 0.8333, 0.5359], ["N", 0.0, 0.0, 0.5359], ["N", 0.1667, 0.3333, 0.5359], ["N", 0.3333, 0.6667, 0.5359], ["N", 0.3333, 0.1667, 0.5359], ["N", 0.5, 0.5, 0.5359], ["N", 0.6667, 0.8333, 0.5359], ["N", 0.5, 0.0, 0.5359], ["N", 0.6667, 0.3333, 0.5359], ["N", 0.8333, 0.6667, 0.5359], ["N", 0.8333, 0.1667, 0.5359], ["Ga", 0.0, 0.5, 0.4936], ["Ga", 0.1667, 0.8333, 0.4936], ["Ga", 0.0, 0.0, 0.4936], ["Ga", 0.1667, 0.3333, 0.4936], ["Ga", 0.3333, 0.6667, 0.4936], ["Ga", 0.3333, 0.1667, 0.4936], ["Ga", 0.5, 0.5, 0.4936], ["Ga", 0.6667, 0.8333, 0.4936], ["Ga", 0.5, 0.0, 0.4936], ["Ga", 0.6667, 0.3333, 0.4936], ["Ga", 0.8333, 0.6667, 0.4936], ["Ga", 0.8333, 0.1667, 0.4936], ["N", 0.1667, 0.6667, 0.4798], ["N", 0.3333, 1.0, 0.4798], ["N", 0.1667, 0.1667, 0.4798], ["N", 0.3333, 0.5, 0.4798], ["N", 0.5, 0.8333, 0.4798], ["N", 0.5, 0.3333, 0.4798], ["N", 0.6667, 0.6667, 0.4798], ["N", 0.8333, 1.0, 0.4798], ["N", 0.6667, 0.1667, 0.4798], ["N", 0.8333, 0.5, 0.4798], ["N", 0.0, 0.8333, 0.4798], ["N", 1.0, 0.3333, 0.4798], ["Ga", 0.1667, 0.6667, 0.4376], ["Ga", 0.3333, 1.0, 0.4376], ["Ga", 0.1667, 0.1667, 0.4376], ["Ga", 0.3333, 0.5, 0.4376], ["Ga", 0.5, 0.8333, 0.4376], ["Ga", 0.5, 0.3333, 0.4376], ["Ga", 0.6667, 0.6667, 0.4376], ["Ga", 0.8333, 1.0, 0.4376], ["Ga", 0.6667, 0.1667, 0.4376], ["Ga", 0.8333, 0.5, 0.4376], ["Ga", 0.0, 0.8333, 0.4376], ["Ga", 1.0, 0.3333, 0.4376], ["N", 0.0, 0.5, 0.4238], ["N", 0.1667, 0.8333, 0.4238], ["N", 0.0, 0.0, 0.4238], ["N", 0.1667, 0.3333, 0.4238], ["N", 0.3333, 0.6667, 0.4238], ["N", 0.3333, 0.1667, 0.4238], ["N", 0.5, 0.5, 0.4238], ["N", 0.6667, 0.8333, 0.4238], ["N", 0.5, 0.0, 0.4238], ["N", 0.6667, 0.3333, 0.4238], ["N", 0.8333, 0.6667, 0.4238], ["N", 0.8333, 0.1667, 0.4238], ["Ga", 0.0, 0.5, 0.3815], ["Ga", 0.1667, 0.8333, 0.3815], ["Ga", 0.0, 0.0, 0.3815], ["Ga", 0.1667, 0.3333, 0.3815], ["Ga", 0.3333, 0.6667, 0.3815], ["Ga", 0.3333, 0.1667, 0.3815], ["Ga", 0.5, 0.5, 0.3815], ["Ga", 0.6667, 0.8333, 0.3815], ["Ga", 0.5, 0.0, 0.3815], ["Ga", 0.6667, 0.3333, 0.3815], ["Ga", 0.8333, 0.6667, 0.3815], ["Ga", 0.8333, 0.1667, 0.3815], ["N", 0.1667, 0.6667, 0.3677], ["N", 0.3333, 1.0, 0.3677], ["N", 0.1667, 0.1667, 0.3677], ["N", 0.3333, 0.5, 0.3677], ["N", 0.5, 0.8333, 0.3677], ["N", 0.5, 0.3333, 0.3677], ["N", 0.6667, 0.6667, 0.3677], ["N", 0.8333, 1.0, 0.3677], ["N", 0.6667, 0.1667, 0.3677], ["N", 0.8333, 0.5, 0.3677], ["N", 0.0, 0.8333, 0.3677], ["N", 1.0, 0.3333, 0.3677], ["H", 0.3333, 1.0, 0.3457], ["H", 0.1667, 0.1667, 0.3457], ["H", 0.3333, 0.5, 0.3457], ["H", 0.5, 0.8333, 0.3457], ["H", 0.6667, 0.6667, 0.3457], ["H", 0.6667, 0.1667, 0.3457], ["H", 0.8333, 0.5, 0.3457], ["H", 0.0, 0.8333, 0.3457], ["H", 1.0, 0.3333, 0.3457], ["Ga", 0.0068, 0.5006, 0.0014], ["Ga", 0.1677, 0.8343, 0.0011], ["Ga", 0.9991, 0.9994, 0.0002], ["Ga", 0.1691, 0.3299, 0.9986], ["Ga", 0.3362, 0.6637, 0.9994], ["Ga", 0.339, 0.1652, 0.9996], ["Ga", 0.5023, 0.4933, 0.9994], ["Ga", 0.67, 0.8347, 0.0013], ["Ga", 0.5001, 0.9912, 0.9987], ["Ga", 0.6711, 0.3293, 0.0024], ["Ga", 0.832, 0.664, 0.9994], ["Ga", 0.8354, 0.165, 0.0021], ["N", 0.1712, 0.6686, 0.0135], ["N", 0.3362, 0.9977, 0.0138], ["N", 0.1697, 0.1625, 0.0131], ["N", 0.337, 0.4972, 0.0131], ["N", 0.5002, 0.8282, 0.0144], ["N", 0.5031, 0.3295, 0.0147], ["N", 0.6668, 0.6643, 0.0132], ["N", 0.8361, 1.0, 0.0151], ["N", 0.6651, 0.1586, 0.0142], ["N", 0.8378, 0.5011, 0.0137], ["N", 0.9982, 0.8304, 0.0135], ["N", 0.0039, 0.3321, 0.0144], ["Ga", 0.168, 0.6673, 0.056], ["Ga", 0.3344, 0.0002, 0.0558], ["Ga", 0.1673, 0.1662, 0.0555], ["Ga", 0.334, 0.4997, 0.0554], ["Ga", 0.4996, 0.8329, 0.056], ["Ga", 0.4998, 0.3328, 0.0564], ["Ga", 0.6664, 0.6661, 0.0557], ["Ga", 0.8339, 0.9999, 0.0567], ["Ga", 0.6657, 0.1645, 0.0562], ["Ga", 0.8342, 0.5009, 0.0561], ["Ga", 0.9996, 0.833, 0.0559], ["Ga", 0.0012, 0.3331, 0.0563], ["N", 0.0, 0.5, 0.0699], ["N", 0.1667, 0.8333, 0.0699], ["N", 0.0, 0.0, 0.0699], ["N", 0.1667, 0.3333, 0.0699], ["N", 0.3333, 0.6667, 0.0699], ["N", 0.3333, 0.1667, 0.0699], ["N", 0.5, 0.5, 0.0699], ["N", 0.6667, 0.8333, 0.0699], ["N", 0.5, 0.0, 0.0699], ["N", 0.6667, 0.3333, 0.0699], ["N", 0.8333, 0.6667, 0.0699], ["N", 0.8333, 0.1667, 0.0699], ["Ga", 0.0, 0.5, 0.1122], ["Ga", 0.1667, 0.8333, 0.1122], ["Ga", 0.0, 0.0, 0.1122], ["Ga", 0.1667, 0.3333, 0.1122], ["Ga", 0.3333, 0.6667, 0.1122], ["Ga", 0.3333, 0.1667, 0.1122], ["Ga", 0.5, 0.5, 0.1122], ["Ga", 0.6667, 0.8333, 0.1122], ["Ga", 0.5, 0.0, 0.1122], ["Ga", 0.6667, 0.3333, 0.1122], ["Ga", 0.8333, 0.6667, 0.1122], ["Ga", 0.8333, 0.1667, 0.1122], ["N", 0.1667, 0.6667, 0.126], ["N", 0.3333, 1.0, 0.126], ["N", 0.1667, 0.1667, 0.126], ["N", 0.3333, 0.5, 0.126], ["N", 0.5, 0.8333, 0.126], ["N", 0.5, 0.3333, 0.126], ["N", 0.6667, 0.6667, 0.126], ["N", 0.8333, 1.0, 0.126], ["N", 0.6667, 0.1667, 0.126], ["N", 0.8333, 0.5, 0.126], ["N", 0.0, 0.8333, 0.126], ["N", 1.0, 0.3333, 0.126], ["Ga", 0.1667, 0.6667, 0.1682], ["Ga", 0.3333, 1.0, 0.1682], ["Ga", 0.1667, 0.1667, 0.1682], ["Ga", 0.3333, 0.5, 0.1682], ["Ga", 0.5, 0.8333, 0.1682], ["Ga", 0.5, 0.3333, 0.1682], ["Ga", 0.6667, 0.6667, 0.1682], ["Ga", 0.8333, 1.0, 0.1682], ["Ga", 0.6667, 0.1667, 0.1682], ["Ga", 0.8333, 0.5, 0.1682], ["Ga", 0.0, 0.8333, 0.1682], ["Ga", 1.0, 0.3333, 0.1682], ["N", 0.0, 0.5, 0.1821], ["N", 0.1667, 0.8333, 0.1821], ["N", 0.0, 0.0, 0.1821], ["N", 0.1667, 0.3333, 0.1821], ["N", 0.3333, 0.6667, 0.1821], ["N", 0.3333, 0.1667, 0.1821], ["N", 0.5, 0.5, 0.1821], ["N", 0.6667, 0.8333, 0.1821], ["N", 0.5, 0.0, 0.1821], ["N", 0.6667, 0.3333, 0.1821], ["N", 0.8333, 0.6667, 0.1821], ["N", 0.8333, 0.1667, 0.1821], ["Ga", 0.0, 0.5, 0.2243], ["Ga", 0.1667, 0.8333, 0.2243], ["Ga", 0.0, 0.0, 0.2243], ["Ga", 0.1667, 0.3333, 0.2243], ["Ga", 0.3333, 0.6667, 0.2243], ["Ga", 0.3333, 0.1667, 0.2243], ["Ga", 0.5, 0.5, 0.2243], ["Ga", 0.6667, 0.8333, 0.2243], ["Ga", 0.5, 0.0, 0.2243], ["Ga", 0.6667, 0.3333, 0.2243], ["Ga", 0.8333, 0.6667, 0.2243], ["Ga", 0.8333, 0.1667, 0.2243], ["N", 0.1667, 0.6667, 0.2381], ["N", 0.3333, 1.0, 0.2381], ["N", 0.1667, 0.1667, 0.2381], ["N", 0.3333, 0.5, 0.2381], ["N", 0.5, 0.8333, 0.2381], ["N", 0.5, 0.3333, 0.2381], ["N", 0.6667, 0.6667, 0.2381], ["N", 0.8333, 1.0, 0.2381], ["N", 0.6667, 0.1667, 0.2381], ["N", 0.8333, 0.5, 0.2381], ["N", 0.0, 0.8333, 0.2381], ["N", 1.0, 0.3333, 0.2381], ["H", 0.3333, 1.0, 0.2602], ["H", 0.1667, 0.1667, 0.2602], ["H", 0.3333, 0.5, 0.2602], ["H", 0.5, 0.8333, 0.2602], ["H", 0.6667, 0.6667, 0.2602], ["H", 0.6667, 0.1667, 0.2602], ["H", 0.8333, 0.5, 0.2602], ["H", 0.0, 0.8333, 0.2602], ["H", 1.0, 0.3333, 0.2602], ["O", 0.5755, 0.6742, 0.921], ["O", 0.4538, 0.3983, 0.8093], ["O", 0.7905, 0.2482, 0.8104], ["O", 0.312, 0.4641, 0.8582], ["O", 0.5319, 0.1916, 0.7974], ["O", 0.2952, 0.6754, 0.6435], ["Ga", 0.798, 0.5131, 0.7601], ["O", 0.0201, 0.4908, 0.9616], ["O", 0.0087, 0.5426, 0.8111], ["O", 0.6592, 0.8295, 0.642], ["Ga", 0.6478, 0.8526, 0.8245], ["O", 0.6886, 0.7356, 0.8044], ["O", 0.7708, 0.9983, 0.8482], ["O", 0.6444, 0.3778, 0.7413], ["Ga", 0.6269, 0.9657, 0.8764], ["Ga", 0.5477, 0.4522, 0.7207], ["Ga", 0.8281, 0.7633, 0.72], ["O", 0.9225, 0.4515, 0.7555], ["Ga", 0.8236, 0.4321, 0.8203], ["O", 0.8471, 0.6991, 0.7563], ["O", 0.6987, 0.3248, 0.963], ["O", 0.8465, 0.1755, 0.9617], ["Ga", 0.3188, 0.4801, 0.7628], ["O", 0.3709, 0.2003, 0.6453], ["O", 0.2545, 0.7281, 0.7996], ["Ga", 0.823, 0.1878, 0.8451], ["O", 0.165, 0.4914, 0.7536], ["Ga", 0.8595, 0.3396, 0.9468], ["O", 0.8579, 0.3463, 0.9083], ["O", 0.1436, 0.1119, 0.6929], ["O", 0.8082, 0.8421, 0.6846], ["O", 0.0956, 0.1076, 0.8545], ["Ga", 0.1794, 0.591, 0.9346], ["O", 0.1531, 0.0099, 0.7501], ["O", 0.7347, 0.8594, 0.7386], ["O", 0.5266, 0.2036, 0.9105], ["O", 0.5113, 0.7981, 0.8548], ["Ti", 0.12, 0.1402, 0.7793], ["O", 0.1581, 0.8605, 0.853], ["O", 0.1627, 0.8644, 0.9607], ["O", 0.3707, 0.7245, 0.9054], ["Ga", 0.3441, 0.9916, 0.9445], ["Ga", 0.8384, 0.3078, 0.6636], ["O", 0.3798, 0.9397, 0.7625], ["O", 0.8292, 0.4343, 0.8602], ["Ga", 0.697, 0.3218, 0.8892], ["O", 0.8994, 0.8147, 0.8386], ["O", 0.8192, 0.6745, 0.6452], ["Ga", 0.2788, 0.8258, 0.6644], ["O", 0.668, 0.4586, 0.9131], ["Ga", 0.1392, 0.8067, 0.8912], ["O", 0.6681, 0.1485, 0.8685], ["O", 0.3828, 0.3683, 0.6997], ["O", 0.9624, 0.1231, 0.9133], ["O", 0.6584, 0.9505, 0.9142], ["Ga", 0.6364, 0.1169, 0.7873], ["Ga", 0.9978, 0.8447, 0.9448], ["O", 0.9993, 0.3107, 0.858], ["O", 0.4485, 0.9816, 0.6464], ["O", 0.8391, 0.6842, 0.9579], ["O", 0.0043, 0.8112, 0.7014], ["Ga", 0.8693, 0.7682, 0.795], ["Ga", 0.1403, 0.2846, 0.9249], ["Ga", 0.2879, 0.7967, 0.7262], ["Ga", 0.1593, 0.3142, 0.8435], ["Ga", 0.7948, 0.0483, 0.7321], ["Ga", 0.3414, 0.6341, 0.8691], ["O", 0.3855, 0.1648, 0.9604], ["O", 0.7564, 0.5274, 0.7988], ["Ga", 0.0973, 0.5875, 0.7748], ["O", 0.9731, 0.1846, 0.7399], ["O", 0.4302, 0.7643, 0.7378], ["O", 0.6976, 0.5909, 0.7015], ["O", 0.2124, 0.6676, 0.6924], ["O", 0.966, 0.9798, 0.7939], ["Ga", 0.7949, 0.9799, 0.6634], ["O", 0.968, 0.9868, 0.6443], ["O", 0.5874, 0.934, 0.797], ["O", 0.1355, 0.2709, 0.8049], ["O", 0.5439, 0.4697, 0.9616], ["O", 0.6923, 0.1293, 0.7492], ["Ga", 0.1369, 0.7098, 0.8294], ["Ga", 0.2026, 0.9011, 0.7723], ["Ga", 0.163, 0.9787, 0.7114], ["O", 0.1304, 0.7326, 0.749], ["O", 0.5269, 0.5047, 0.6435], ["O", 0.1269, 0.3874, 0.6998], ["Ga", 0.9987, 0.3653, 0.7315], ["O", 0.2342, 0.0923, 0.803], ["Ga", 0.6678, 0.2416, 0.7225], ["O", 0.1328, 0.8312, 0.645], ["O", 0.2418, 0.2907, 0.7522], ["O", 0.5268, 0.205, 0.6989], ["O", 0.0658, 0.8114, 0.801], ["Ga", 0.9652, 0.8331, 0.6629], ["O", 0.4141, 0.1975, 0.8547], ["O", 0.8422, 0.3139, 0.7031], ["O", 0.2974, 0.9293, 0.6993], ["O", 0.8373, 0.1545, 0.6459], ["O", 0.5052, 0.5267, 0.7522], ["O", 0.6734, 0.8639, 0.9624], ["Ga", 0.3613, 0.1501, 0.891], ["Ti", 0.1808, 0.5199, 0.6692], ["Ga", 0.5489, 0.3185, 0.9424], ["O", 0.47, 0.9495, 0.9593], ["Ga", 0.0118, 0.4609, 0.8823], ["O", 0.0741, 0.6486, 0.9125], ["Ga", 0.651, 0.6691, 0.6663], ["O", 0.5036, 0.6659, 0.6874], ["O", 0.694, 0.9985, 0.6968], ["Ga", 0.675, 0.5986, 0.935], ["Ga", 0.051, 0.0492, 0.8923], ["O", 0.0113, 0.8727, 0.905], ["O", 0.2251, 0.3848, 0.6467], ["Ti", 0.5089, 0.7812, 0.9334], ["O", 0.4121, 0.6209, 0.7905], ["Ga", 0.5512, 0.5657, 0.792], ["Ga", 0.5783, 0.8037, 0.713], ["Ti", 0.062, 0.9489, 0.8306], ["Ga", 0.4998, 0.1556, 0.6624], ["O", 0.1643, 0.6208, 0.8618], ["Ga", 0.3711, 0.3585, 0.6606], ["O", 0.1401, 0.441, 0.91], ["O", 0.0059, 0.4635, 0.6488], ["Ti", 0.4148, 0.2256, 0.8165], ["O", 0.6779, 0.2945, 0.646], ["O", 0.1987, 0.3295, 0.9608], ["O", 0.2279, 0.1902, 0.9066], ["O", 0.3353, 0.6626, 0.9592], ["Ga", 0.4215, 0.7988, 0.7788], ["O", 0.2948, 0.9671, 0.9059], ["Ga", 0.819, 0.017, 0.9412], ["Ga", 0.1905, 0.2643, 0.7136], ["O", 0.9656, 0.9813, 0.9602]]}, "structure_after_r2scan": {"lattice_angstrom": [[9.567, 5.524, 0.0], [-9.567, 5.524, 0.0], [0.0, 0.0, 46.315]], "sites_fractional": [["Ga", 0.0012, 0.5, 0.6071], ["Ga", 0.1576, 0.8333, 0.6052], ["Ga", 0.9956, 0.0009, 0.6055], ["Ga", 0.1717, 0.3393, 0.6073], ["Ga", 0.3311, 0.6685, 0.6049], ["Ga", 0.3344, 0.1686, 0.6055], ["Ga", 0.5047, 0.5041, 0.6044], ["Ga", 0.6645, 0.8332, 0.6035], ["Ga", 0.4923, 0.9946, 0.6064], ["Ga", 0.667, 0.3309, 0.6063], ["Ga", 0.8293, 0.668, 0.6062], ["Ga", 0.832, 0.1635, 0.6054], ["N", 0.161, 0.6666, 0.5918], ["N", 0.3284, 0.9996, 0.592], ["N", 0.1673, 0.1702, 0.5933], ["N", 0.3356, 0.5036, 0.5917], ["N", 0.4956, 0.8337, 0.5914], ["N", 0.5031, 0.3343, 0.5917], ["N", 0.6667, 0.6679, 0.5903], ["N", 0.8316, 0.0016, 0.5905], ["N", 0.6627, 0.1616, 0.5925], ["N", 0.8338, 0.4994, 0.5937], ["N", 0.9947, 0.8341, 0.5912], ["N", 0.0015, 0.3336, 0.5931], ["Ga", 0.1654, 0.6665, 0.5498], ["Ga", 0.3327, 0.9999, 0.5499], ["Ga", 0.1667, 0.1674, 0.5504], ["Ga", 0.3337, 0.5006, 0.5497], ["Ga", 0.4992, 0.8337, 0.5495], ["Ga", 0.5008, 0.3335, 0.5497], ["Ga", 0.667, 0.6668, 0.5491], ["Ga", 0.8334, 0.0005, 0.5492], ["Ga", 0.6658, 0.1655, 0.5501], ["Ga", 0.8337, 0.5002, 0.5506], ["Ga", 0.9991, 0.8334, 0.5497], ["Ga", 0.0007, 0.3336, 0.5503], ["N", 0.0, 0.5, 0.5359], ["N", 0.1667, 0.8333, 0.5359], ["N", 0.0, 0.0, 0.5359], ["N", 0.1667, 0.3333, 0.5359], ["N", 0.3333, 0.6667, 0.5359], ["N", 0.3333, 0.1667, 0.5359], ["N", 0.5, 0.5, 0.5359], ["N", 0.6667, 0.8333, 0.5359], ["N", 0.5, 0.0, 0.5359], ["N", 0.6667, 0.3333, 0.5359], ["N", 0.8333, 0.6667, 0.5359], ["N", 0.8333, 0.1667, 0.5359], ["Ga", 0.0, 0.5, 0.4936], ["Ga", 0.1667, 0.8333, 0.4936], ["Ga", 0.0, 0.0, 0.4936], ["Ga", 0.1667, 0.3333, 0.4936], ["Ga", 0.3333, 0.6667, 0.4936], ["Ga", 0.3333, 0.1667, 0.4936], ["Ga", 0.5, 0.5, 0.4936], ["Ga", 0.6667, 0.8333, 0.4936], ["Ga", 0.5, 0.0, 0.4936], ["Ga", 0.6667, 0.3333, 0.4936], ["Ga", 0.8333, 0.6667, 0.4936], ["Ga", 0.8333, 0.1667, 0.4936], ["N", 0.1667, 0.6667, 0.4798], ["N", 0.3333, 1.0, 0.4798], ["N", 0.1667, 0.1667, 0.4798], ["N", 0.3333, 0.5, 0.4798], ["N", 0.5, 0.8333, 0.4798], ["N", 0.5, 0.3333, 0.4798], ["N", 0.6667, 0.6667, 0.4798], ["N", 0.8333, 1.0, 0.4798], ["N", 0.6667, 0.1667, 0.4798], ["N", 0.8333, 0.5, 0.4798], ["N", 0.0, 0.8333, 0.4798], ["N", 1.0, 0.3333, 0.4798], ["Ga", 0.1667, 0.6667, 0.4376], ["Ga", 0.3333, 1.0, 0.4376], ["Ga", 0.1667, 0.1667, 0.4376], ["Ga", 0.3333, 0.5, 0.4376], ["Ga", 0.5, 0.8333, 0.4376], ["Ga", 0.5, 0.3333, 0.4376], ["Ga", 0.6667, 0.6667, 0.4376], ["Ga", 0.8333, 1.0, 0.4376], ["Ga", 0.6667, 0.1667, 0.4376], ["Ga", 0.8333, 0.5, 0.4376], ["Ga", 0.0, 0.8333, 0.4376], ["Ga", 1.0, 0.3333, 0.4376], ["N", 0.0, 0.5, 0.4238], ["N", 0.1667, 0.8333, 0.4238], ["N", 0.0, 0.0, 0.4238], ["N", 0.1667, 0.3333, 0.4238], ["N", 0.3333, 0.6667, 0.4238], ["N", 0.3333, 0.1667, 0.4238], ["N", 0.5, 0.5, 0.4238], ["N", 0.6667, 0.8333, 0.4238], ["N", 0.5, 0.0, 0.4238], ["N", 0.6667, 0.3333, 0.4238], ["N", 0.8333, 0.6667, 0.4238], ["N", 0.8333, 0.1667, 0.4238], ["Ga", 0.0, 0.5, 0.3815], ["Ga", 0.1667, 0.8333, 0.3815], ["Ga", 0.0, 0.0, 0.3815], ["Ga", 0.1667, 0.3333, 0.3815], ["Ga", 0.3333, 0.6667, 0.3815], ["Ga", 0.3333, 0.1667, 0.3815], ["Ga", 0.5, 0.5, 0.3815], ["Ga", 0.6667, 0.8333, 0.3815], ["Ga", 0.5, 0.0, 0.3815], ["Ga", 0.6667, 0.3333, 0.3815], ["Ga", 0.8333, 0.6667, 0.3815], ["Ga", 0.8333, 0.1667, 0.3815], ["N", 0.1667, 0.6667, 0.3677], ["N", 0.3333, 1.0, 0.3677], ["N", 0.1667, 0.1667, 0.3677], ["N", 0.3333, 0.5, 0.3677], ["N", 0.5, 0.8333, 0.3677], ["N", 0.5, 0.3333, 0.3677], ["N", 0.6667, 0.6667, 0.3677], ["N", 0.8333, 1.0, 0.3677], ["N", 0.6667, 0.1667, 0.3677], ["N", 0.8333, 0.5, 0.3677], ["N", 0.0, 0.8333, 0.3677], ["N", 1.0, 0.3333, 0.3677], ["H", 0.3333, 1.0, 0.3457], ["H", 0.1667, 0.1667, 0.3457], ["H", 0.3333, 0.5, 0.3457], ["H", 0.5, 0.8333, 0.3457], ["H", 0.6667, 0.6667, 0.3457], ["H", 0.6667, 0.1667, 0.3457], ["H", 0.8333, 0.5, 0.3457], ["H", 0.0, 0.8333, 0.3457], ["H", 1.0, 0.3333, 0.3457], ["Ga", 0.0079, 0.5031, 0.001], ["Ga", 0.1678, 0.8364, 0.001], ["Ga", 0.9991, 0.0018, 0.0003], ["Ga", 0.1694, 0.3317, 0.9986], ["Ga", 0.3364, 0.6654, 0.9995], ["Ga", 0.3392, 0.1673, 0.9997], ["Ga", 0.5026, 0.4954, 0.9993], ["Ga", 0.6699, 0.837, 0.0014], ["Ga", 0.5, 0.9929, 0.9986], ["Ga", 0.6714, 0.3312, 0.0022], ["Ga", 0.8322, 0.6659, 0.9993], ["Ga", 0.8359, 0.1676, 0.0019], ["N", 0.1718, 0.671, 0.0136], ["N", 0.3365, 0.9995, 0.0138], ["N", 0.1702, 0.1642, 0.0132], ["N", 0.3373, 0.4988, 0.0131], ["N", 0.5003, 0.8303, 0.0144], ["N", 0.5039, 0.3317, 0.0146], ["N", 0.6674, 0.6665, 0.0131], ["N", 0.8362, 0.0024, 0.0151], ["N", 0.6652, 0.1606, 0.0141], ["N", 0.8385, 0.5031, 0.0137], ["N", 0.9984, 0.8325, 0.0134], ["N", 0.0046, 0.3344, 0.0143], ["Ga", 0.1679, 0.6676, 0.056], ["Ga", 0.3344, 0.0005, 0.0558], ["Ga", 0.1674, 0.1666, 0.0555], ["Ga", 0.334, 0.4999, 0.0554], ["Ga", 0.4996, 0.8331, 0.056], ["Ga", 0.4999, 0.3331, 0.0563], ["Ga", 0.6665, 0.6664, 0.0557], ["Ga", 0.8338, 0.0004, 0.0567], ["Ga", 0.6656, 0.1648, 0.0562], ["Ga", 0.8343, 0.5011, 0.056], ["Ga", 0.9995, 0.8332, 0.0559], ["Ga", 0.0012, 0.3334, 0.0562], ["N", 0.0, 0.5, 0.0699], ["N", 0.1667, 0.8333, 0.0699], ["N", 0.0, 0.0, 0.0699], ["N", 0.1667, 0.3333, 0.0699], ["N", 0.3333, 0.6667, 0.0699], ["N", 0.3333, 0.1667, 0.0699], ["N", 0.5, 0.5, 0.0699], ["N", 0.6667, 0.8333, 0.0699], ["N", 0.5, 0.0, 0.0699], ["N", 0.6667, 0.3333, 0.0699], ["N", 0.8333, 0.6667, 0.0699], ["N", 0.8333, 0.1667, 0.0699], ["Ga", 0.0, 0.5, 0.1122], ["Ga", 0.1667, 0.8333, 0.1122], ["Ga", 0.0, 0.0, 0.1122], ["Ga", 0.1667, 0.3333, 0.1122], ["Ga", 0.3333, 0.6667, 0.1122], ["Ga", 0.3333, 0.1667, 0.1122], ["Ga", 0.5, 0.5, 0.1122], ["Ga", 0.6667, 0.8333, 0.1122], ["Ga", 0.5, 0.0, 0.1122], ["Ga", 0.6667, 0.3333, 0.1122], ["Ga", 0.8333, 0.6667, 0.1122], ["Ga", 0.8333, 0.1667, 0.1122], ["N", 0.1667, 0.6667, 0.126], ["N", 0.3333, 1.0, 0.126], ["N", 0.1667, 0.1667, 0.126], ["N", 0.3333, 0.5, 0.126], ["N", 0.5, 0.8333, 0.126], ["N", 0.5, 0.3333, 0.126], ["N", 0.6667, 0.6667, 0.126], ["N", 0.8333, 1.0, 0.126], ["N", 0.6667, 0.1667, 0.126], ["N", 0.8333, 0.5, 0.126], ["N", 0.0, 0.8333, 0.126], ["N", 1.0, 0.3333, 0.126], ["Ga", 0.1667, 0.6667, 0.1682], ["Ga", 0.3333, 1.0, 0.1682], ["Ga", 0.1667, 0.1667, 0.1682], ["Ga", 0.3333, 0.5, 0.1682], ["Ga", 0.5, 0.8333, 0.1682], ["Ga", 0.5, 0.3333, 0.1682], ["Ga", 0.6667, 0.6667, 0.1682], ["Ga", 0.8333, 1.0, 0.1682], ["Ga", 0.6667, 0.1667, 0.1682], ["Ga", 0.8333, 0.5, 0.1682], ["Ga", 0.0, 0.8333, 0.1682], ["Ga", 1.0, 0.3333, 0.1682], ["N", 0.0, 0.5, 0.1821], ["N", 0.1667, 0.8333, 0.1821], ["N", 0.0, 0.0, 0.1821], ["N", 0.1667, 0.3333, 0.1821], ["N", 0.3333, 0.6667, 0.1821], ["N", 0.3333, 0.1667, 0.1821], ["N", 0.5, 0.5, 0.1821], ["N", 0.6667, 0.8333, 0.1821], ["N", 0.5, 0.0, 0.1821], ["N", 0.6667, 0.3333, 0.1821], ["N", 0.8333, 0.6667, 0.1821], ["N", 0.8333, 0.1667, 0.1821], ["Ga", 0.0, 0.5, 0.2243], ["Ga", 0.1667, 0.8333, 0.2243], ["Ga", 0.0, 0.0, 0.2243], ["Ga", 0.1667, 0.3333, 0.2243], ["Ga", 0.3333, 0.6667, 0.2243], ["Ga", 0.3333, 0.1667, 0.2243], ["Ga", 0.5, 0.5, 0.2243], ["Ga", 0.6667, 0.8333, 0.2243], ["Ga", 0.5, 0.0, 0.2243], ["Ga", 0.6667, 0.3333, 0.2243], ["Ga", 0.8333, 0.6667, 0.2243], ["Ga", 0.8333, 0.1667, 0.2243], ["N", 0.1667, 0.6667, 0.2381], ["N", 0.3333, 1.0, 0.2381], ["N", 0.1667, 0.1667, 0.2381], ["N", 0.3333, 0.5, 0.2381], ["N", 0.5, 0.8333, 0.2381], ["N", 0.5, 0.3333, 0.2381], ["N", 0.6667, 0.6667, 0.2381], ["N", 0.8333, 1.0, 0.2381], ["N", 0.6667, 0.1667, 0.2381], ["N", 0.8333, 0.5, 0.2381], ["N", 0.0, 0.8333, 0.2381], ["N", 1.0, 0.3333, 0.2381], ["H", 0.3333, 1.0, 0.2602], ["H", 0.1667, 0.1667, 0.2602], ["H", 0.3333, 0.5, 0.2602], ["H", 0.5, 0.8333, 0.2602], ["H", 0.6667, 0.6667, 0.2602], ["H", 0.6667, 0.1667, 0.2602], ["H", 0.8333, 0.5, 0.2602], ["H", 0.0, 0.8333, 0.2602], ["H", 1.0, 0.3333, 0.2602], ["O", 0.5788, 0.6822, 0.9211], ["O", 0.4543, 0.4047, 0.8093], ["O", 0.7919, 0.2539, 0.8105], ["O", 0.3123, 0.4674, 0.8592], ["O", 0.533, 0.198, 0.7978], ["O", 0.2937, 0.6769, 0.6434], ["Ga", 0.7921, 0.5179, 0.7597], ["O", 0.0229, 0.4969, 0.9613], ["O", 0.0118, 0.5464, 0.8113], ["O", 0.6571, 0.8312, 0.6422], ["Ga", 0.645, 0.8585, 0.8246], ["O", 0.6829, 0.7398, 0.8044], ["O", 0.7691, 0.0034, 0.8482], ["O", 0.6364, 0.3816, 0.7419], ["Ga", 0.6261, 0.9722, 0.8764], ["Ga", 0.5423, 0.4592, 0.721], ["Ga", 0.826, 0.7697, 0.7204], ["O", 0.916, 0.4559, 0.7555], ["Ga", 0.827, 0.438, 0.8204], ["O", 0.8414, 0.7036, 0.7566], ["O", 0.6999, 0.3302, 0.9628], ["O", 0.8465, 0.1804, 0.9616], ["Ga", 0.3108, 0.4844, 0.7627], ["O", 0.3684, 0.2017, 0.6454], ["O", 0.252, 0.7417, 0.7988], ["Ga", 0.824, 0.1938, 0.8454], ["O", 0.1581, 0.4961, 0.7535], ["Ga", 0.8618, 0.3461, 0.9466], ["O", 0.8568, 0.3505, 0.9082], ["O", 0.1406, 0.1173, 0.6929], ["O", 0.8057, 0.8451, 0.6848], ["O", 0.0914, 0.1091, 0.8546], ["Ga", 0.1851, 0.598, 0.9337], ["O", 0.1492, 0.0153, 0.7504], ["O", 0.7316, 0.8656, 0.7387], ["O", 0.5256, 0.208, 0.9104], ["O", 0.5095, 0.8033, 0.8552], ["Ti", 0.1221, 0.1448, 0.7799], ["O", 0.1523, 0.8618, 0.853], ["O", 0.1619, 0.8691, 0.9607], ["O", 0.3659, 0.7243, 0.9063], ["Ga", 0.3432, 0.9958, 0.9443], ["Ga", 0.836, 0.3099, 0.6637], ["O", 0.3746, 0.9449, 0.7613], ["O", 0.8309, 0.4415, 0.8602], ["Ga", 0.697, 0.3277, 0.889], ["O", 0.892, 0.8127, 0.8388], ["O", 0.817, 0.6782, 0.6454], ["Ga", 0.2769, 0.8279, 0.6645], ["O", 0.6685, 0.4633, 0.9128], ["Ga", 0.1359, 0.8108, 0.8911], ["O", 0.6685, 0.155, 0.8686], ["O", 0.3778, 0.372, 0.7], ["O", 0.9608, 0.1258, 0.9133], ["O", 0.6567, 0.9561, 0.9142], ["Ga", 0.6382, 0.1245, 0.7876], ["Ga", 0.997, 0.8498, 0.945], ["O", 0.9998, 0.3164, 0.8583], ["O", 0.4466, 0.9833, 0.6465], ["O", 0.8385, 0.6888, 0.9579], ["O", 0.0027, 0.8172, 0.7019], ["Ga", 0.8598, 0.7562, 0.7967], ["Ga", 0.1394, 0.2878, 0.925], ["Ga", 0.2868, 0.8051, 0.7264], ["Ga", 0.1599, 0.32, 0.8438], ["Ga", 0.79, 0.0537, 0.7317], ["Ga", 0.3416, 0.6381, 0.8695], ["O", 0.3866, 0.1686, 0.9606], ["O", 0.7627, 0.5376, 0.7993], ["Ga", 0.0919, 0.5936, 0.7744], ["O", 0.9681, 0.1906, 0.7389], ["O", 0.4272, 0.7684, 0.7379], ["O", 0.6959, 0.5949, 0.7021], ["O", 0.2125, 0.6723, 0.6924], ["O", 0.9669, 0.9892, 0.7957], ["Ga", 0.7927, 0.982, 0.6635], ["O", 0.9662, 0.9879, 0.6443], ["O", 0.5839, 0.9399, 0.7973], ["O", 0.1406, 0.2787, 0.8053], ["O", 0.5441, 0.4741, 0.9613], ["O", 0.6881, 0.1343, 0.7491], ["Ga", 0.1375, 0.7149, 0.8296], ["Ga", 0.1971, 0.9035, 0.7725], ["Ga", 0.1615, 0.9854, 0.7115], ["O", 0.1253, 0.7372, 0.7484], ["O", 0.5234, 0.5056, 0.6441], ["O", 0.1225, 0.3923, 0.6997], ["Ga", 0.9926, 0.3701, 0.7313], ["O", 0.2352, 0.0948, 0.803], ["Ga", 0.6624, 0.2474, 0.7228], ["O", 0.1303, 0.8315, 0.6451], ["O", 0.2362, 0.2959, 0.7522], ["O", 0.5212, 0.2066, 0.6991], ["O", 0.0587, 0.814, 0.8009], ["Ga", 0.9638, 0.8354, 0.6632], ["O", 0.4134, 0.2036, 0.8548], ["O", 0.8369, 0.3191, 0.7032], ["O", 0.2941, 0.934, 0.6989], ["O", 0.836, 0.1568, 0.6462], ["O", 0.4977, 0.5328, 0.7524], ["O", 0.6723, 0.8706, 0.9626], ["Ga", 0.3604, 0.154, 0.8909], ["Ti", 0.1785, 0.5234, 0.6692], ["Ga", 0.5494, 0.3227, 0.9422], ["O", 0.4678, 0.952, 0.9593], ["Ga", 0.0118, 0.4676, 0.8826], ["O", 0.0732, 0.6496, 0.9115], ["Ga", 0.6488, 0.671, 0.6667], ["O", 0.502, 0.6682, 0.6879], ["O", 0.6898, 0.0015, 0.6965], ["Ga", 0.675, 0.6024, 0.9347], ["Ga", 0.05, 0.0527, 0.8923], ["O", 0.0091, 0.8761, 0.9053], ["O", 0.2216, 0.3859, 0.6468], ["Ti", 0.5107, 0.7876, 0.9337], ["O", 0.4017, 0.6253, 0.7908], ["Ga", 0.5403, 0.5727, 0.7921], ["Ga", 0.5751, 0.8075, 0.7131], ["Ti", 0.0522, 0.9513, 0.8301], ["Ga", 0.4969, 0.1569, 0.6627], ["O", 0.1665, 0.6238, 0.8613], ["Ga", 0.3665, 0.3585, 0.661], ["O", 0.1386, 0.4433, 0.9103], ["O", 0.0031, 0.4652, 0.6487], ["Ti", 0.4143, 0.2312, 0.8165], ["O", 0.6751, 0.2951, 0.6461], ["O", 0.1977, 0.3292, 0.9609], ["O", 0.2265, 0.1931, 0.9066], ["O", 0.3373, 0.6659, 0.9595], ["Ga", 0.4187, 0.8074, 0.7785], ["O", 0.293, 0.9704, 0.9058], ["Ga", 0.8181, 0.0224, 0.9412], ["Ga", 0.1846, 0.2689, 0.7137], ["O", 0.964, 0.9852, 0.9604]]}, "definitions": "The barrier for holes is the channel's valence edge less the insulator's, and that for electrons is the insulator's conduction edge less the channel's. By our own rule, the glass's valence edge passes over one filled level for every 20 anions, which in oxides usually puts it 0.2 to 0.7 eV under the highest, and with nitrogen can put it further. Its conduction edge passes over up to as many empty levels that are spread over fewer than ten atoms.", "run_times": ["r²SCAN and HSE06 on the channel's crystal (4 atoms): 11 s on 16 vCPUs (Intel Xeon).", "melt, quench and vibrations of the glass with PET-MAD, 6 runs (120 atoms): 1,070 to 3,274 s each on 4 vCPUs (AMD EPYC, Intel Xeon).", "r²SCAN relaxation of the glass in the DFT code, 6 runs (120 atoms): 166 to 704 s each on 16 vCPUs (AMD EPYC, Intel Xeon).", "levels of the glass in the DFT code, once with HSE06 and twice with dielectric-dependent PBE0, 6 runs (120 atoms): 421 to 1,448 s each on 16 vCPUs (AMD EPYC, Intel Xeon).", "melt and quench of the insulator on the channel with PET-MAD, 10 runs (302 atoms): 1,034 to 2,246 s each on 16 vCPUs (AMD EPYC, Intel Xeon).", "r²SCAN relaxation of the stack in the DFT code, 10 runs (392 atoms): 393 to 723 s each on 16 vCPUs (AMD EPYC, Intel Xeon)."]}